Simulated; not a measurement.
{"formula": "ScZrGa", "space_group": "P6_3/mmc", "property": "electric field gradients and quadrupole couplings", "method": {"name": "r²SCAN", "program": "dft", "known_error": "In our tests on 74 crystals, none a known magnet or with a U, 83 quadrupole couplings lay typically 10% from the measured ones, but small ones can be far off, and in four salts with nearly degenerate d orbitals Fe's Mössbauer splittings were mostly 1.6 to 3 times too large."}, "notes": ["The gradients are for atoms at rest. Vzz is the tensor's principal value of largest size. A coupling is the size of eQVzz/h, for the isotope's tabulated quadrupole moment Q (Stone, IAEA, INDC(NDS)-0833, 2021).", "The gradients are those of the magnetic state, whose order, uneven filling of the orbitals or slight distortion can give a site a gradient or an asymmetry that the structure's symmetry forbids. Where it makes a site's atoms differ, the largest is given. An NQR line leaves out the hyperfine field of that order, which would split it.", "The remaining notes are on the crystal's structure and ground state.", "r²SCAN can give a metal moments that are too large, or that the real one lacks, and can choose the wrong order."], "caution": "Some of these results are doubtful; see the notes after them.", "values": {"sites": {"Sc": {"Vzz_1e21_V_per_m2": 2.28, "asymmetry": 0.02, "isotope": "45Sc", "quadrupole_coupling_size_MHz": 12.1, "highest_NQR_line_MHz": 2.6}, "Zr": {"Vzz_1e21_V_per_m2": -2.67, "asymmetry": 0.08, "isotope": "91Zr", "quadrupole_coupling_size_MHz": 11.4, "highest_NQR_line_MHz": 3.41}, "Ga": {"Vzz_1e21_V_per_m2": 2.71, "asymmetry": 0.33, "Vzz_axis": "along c (towards a neighbouring Sc)", "isotope": "69Ga", "quadrupole_coupling_size_MHz": 11.2, "highest_NQR_line_MHz": 5.7}}}, "structure": {"cell": {"a": 4.812, "c": 6.05}, "sites": [["Sc", "2c", "1/3", "2/3", 0.25], ["Zr", "2a", 0, 0, 0], ["Ga", "2d", "1/3", "2/3", 0.75]], "relaxed_in": "r²SCAN", "starting_structure": "a calculated one from the Alexandria database"}, "ground_state": {"method": "r²SCAN", "program": "dft", "energy_above_hull_meV_per_atom": 38, "magnetic_order": "antiferromagnetic"}, "notes_on_the_results": {"notes": ["By Löwdin's projections, Ga's p orbital along the axis of Vzz holds 0.91 electrons, and the two across it 0.96 each on average. These counts move charge from anions to cations, so they compare only between sites with like neighbours, and to about 0.03 electron. In our tests an imbalance of under 0.2 electron followed the gradient poorly.", "At Sc and Zr, a coarser mesh of k-points may change the gradient by up to a quarter, or by 0.04 × 10²¹ V/m² where it is small.", "The remaining notes are on the crystal's structure and ground state.", "In its magnetic order, a distortion strains the crystal by up to 0.8%, which is averaged out in the structure that is given."]}, "run_times": {"this_property": ["r²SCAN single point with electric field gradients, 2 runs (12 atoms, spin-polarised): 15 s (336 k-points) and 37 s (768 k-points) on 16 vCPUs (AMD EPYC).", "r²SCAN single point (12 atoms, 400 k-points, spin-polarised): 33 s on 16 vCPUs (AMD EPYC).", "Together these used 23 vCPU-minutes."]}}